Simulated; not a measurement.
{"formula": "Mn2FeGaO6", "space_group": "P1", "property": "spontaneous polarisation and its reversal", "method": {"name": "r²SCAN+U (U = 1.7 eV on Mn and 2.5 eV on Fe), with a search for a non-polar structure from which the Berry phase could be followed, at 0 K", "program": "The DFT code, with our own scripts for that search", "known_error": "The error of these figures isn't known, since our tests against measurement counted no such run."}, "notes": ["References were sought only in the crystal's primitive cell. An antipolar order that needs a larger cell wasn't tried, and could lie far lower, even below the crystal.", "The remaining notes are on the crystal's structure and ground state.", "In our tests on oxides, the gap in r²SCAN with a U missed measured ones by 0.5 eV on average, and was about as often too wide as too narrow.", "r²SCAN+U can choose the wrong magnetic order, or give one to a crystal that really has none."], "caution": "Some of these results are doubtful; see the notes after them.", "values": {"spontaneous_polarisation_μC_per_cm2": null, "switching_barrier_upper_bound_meV_per_atom": null, "polar_well_depth_upper_bound_meV_per_atom": null, "ideal_switching_field_upper_bound_MV_per_cm": null}, "structure": {"cell": {"a": 5.02, "b": 5.072, "c": 5.347, "alpha": 64.99, "beta": 62.2, "gamma": 60.46}, "sites": [["Mn", "1a", 0, 0, 0], ["Mn", "1a", 0.4987, 0.4999, 0.4978], ["Fe", "1a", 0.7085, 0.7131, 0.8799], ["Ga", "1a", 0.1969, 0.2099, 0.3847], ["O", "1a", 0.1105, 0.4174, 0.685], ["O", "1a", 0.2822, 0.9218, 0.191], ["O", "1a", 0.3997, 0.7957, 0.7041], ["O", "1a", 0.592, 0.2897, 0.208], ["O", "1a", 0.807, 0.0916, 0.7152], ["O", "1a", 0.8877, 0.5823, 0.2224]], "relaxed_in": "r²SCAN+U (U = 1.7 eV on Mn and 2.5 eV on Fe)", "starting_structure": "a calculated one from the Alexandria database"}, "ground_state": {"method": "r²SCAN+U", "program": "dft", "energy_above_hull_meV_per_atom": 43, "magnetic_order": "ferrimagnetic"}, "notes_on_the_results": {"notes": ["Those differ slightly, which adds to the error of any difference between the runs, and can by itself fail a check.", "No polarisation or barrier is given. The reference is a non-polar structure halfway to the reversed crystal, but a point on the way to it came out with no gap, or one under 0.15 eV, which in a magnet may be a failing of the calculation. Each atom is taken straight to a nearby place of its kind in the reversed copy, so routes on which a group turns far, and most on which layers slide, aren't tried.", "Relaxed with its symmetry held, the reference has space group P-1, and came out 79.8 meV per atom above the crystal.", "With its own axes and origin, it has a = 4.994 Å, b = 5.071 Å, c = 5.446 Å, alpha = 91.05°, beta = 115.73° and gamma = 116.81°, with Mn at 2i (0.3809, 0.1925, 0.5717), Fe at 1a (0, 0, 0), Ga at 1g (0, 0.5, 0.5), O at 2i (0.1388, 0.2407, 0.7414), O at 2i (0.1641, 0.3743, 0.2875) and O at 2i (0.4942, 0.8898, 0.7114).", "This reference did relax, but we give no depth for the polar well where a calculation on its route failed or is in doubt.", "With a U this crystal's electrons have several states, which weren't searched again in the reference. That could therefore lie lower, so its energy, the well's depth and the field aren't given as values. Where a reference slides back into the crystal, it is relaxed again from a symmetric filling of the orbitals, which can leave it tens of meV per atom too high."]}, "run_times": {"this_property": ["r²SCAN+U relaxation (10 atoms, 180 k-points, spin-polarised, 13 steps): 45 s on 16 vCPUs (AMD EPYC).", "r²SCAN+U single point (10 atoms, 392 k-points, spin-polarised): 29 s on 16 vCPUs (AMD EPYC).", "r²SCAN+U single point with band energies, 2 runs (10 atoms, 392 k-points, spin-polarised): 25 s (bands at 7 k-points) and 56 s (bands at 587 k-points) on 16 vCPUs (AMD EPYC).", "r²SCAN+U single point with Berry-phase polarisation, 7 runs (10 atoms, 7×7×7 k-mesh, spin-polarised): 12 to 31 s each on 16 vCPUs, summing to 2.7 min.", "r²SCAN+U single point with Berry-phase polarisation, 2 runs (10 atoms, 7×7×7 k-mesh, spin-polarised): 82 s to 1.8 min each on 16 vCPUs (AMD EPYC).", "r²SCAN+U single point with Berry-phase polarisation, stopped by an error, 2 runs (10 atoms, 7×7×7 k-mesh, spin-polarised): 58 to 63 s each on 16 vCPUs (AMD EPYC).", "Together these used 2.8 vCPU-hours."]}}